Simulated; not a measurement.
{"formula": "Ni3CuGe2", "space_group": "Imma", "property": "electric field gradients and quadrupole couplings", "method": {"name": "r²SCAN", "program": "our DFT code", "known_error": "In our tests on 74 crystals, 83 quadrupole couplings of various elements lay typically 10% from the measured ones, and within 25% four times in five, though small ones can be far off."}, "notes": ["The gradients are for atoms at rest. Vzz is the tensor's principal value of largest size. A coupling is the size of eQVzz/h, for the isotope's tabulated quadrupole moment Q (Stone, IAEA, INDC(NDS)-0833, 2021). A site's number counts its element's sites in the structure's order."], "caution": "Some of these results are doubtful; see the notes after them.", "structure": {"cell": {"a": 3.895, "b": 6.331, "c": 11.551}, "sites": [["Ni", "4a", 0, 0, 0], ["Ni", "8h", 0, 0.0417, 0.3406], ["Cu", "4e", 0, 0.25, 0.8198], ["Ge", "4e", 0, 0.25, 0.1595], ["Ge", "4e", 0, 0.25, 0.5333]], "relaxed_in": "r²SCAN", "starting_structure": "a calculated one from the Alexandria database"}, "values": {"sites": {"Ni1": {"Vzz_1e21_V_per_m2": -3.22, "asymmetry": 0.57, "isotope": "61Ni", "quadrupole_coupling_size_MHz": 12.6, "highest_NQR_line_MHz": 6.64}, "Ni2": {"Vzz_1e21_V_per_m2": 1.63, "asymmetry": 0.65, "isotope": "61Ni", "quadrupole_coupling_size_MHz": 6.4, "highest_NQR_line_MHz": 3.42}, "Cu": {"Vzz_1e21_V_per_m2": -0.43, "asymmetry": 0.85, "Vzz_axis": "along b", "isotope": "63Cu", "quadrupole_coupling_size_MHz": 2.29, "highest_NQR_line_MHz": 1.28}, "Ge1": {"Vzz_1e21_V_per_m2": 5.95, "asymmetry": 0.2, "isotope": "73Ge", "quadrupole_coupling_size_MHz": 28.2, "highest_NQR_line_MHz": 4.69}, "Ge2": {"Vzz_1e21_V_per_m2": 4.68, "asymmetry": 0.99, "isotope": "73Ge", "quadrupole_coupling_size_MHz": 22.2, "highest_NQR_line_MHz": 3.38}}}, "ground_state": {"method": "r²SCAN", "program": "our DFT code", "energy_above_hull_meV_per_atom": 111, "magnetic_order": "none"}, "notes_on_the_results": {"notes": ["At Cu, a coarser mesh of k-points changes the gradient by 11%.", "By Löwdin's projections, Cu's d orbitals hold 9.76 electrons, and dxy + dx²−y² − (dxz + dyz)/2 − dz² is −0.02, with z along the axis of Vzz. These counts move charge from anions to cations, so they compare only between sites with like neighbours, and to about 0.03 electron. A positive imbalance makes Vzz more positive, but uneven p orbitals, which aren't counted, often outweigh it.", "The gradient at Ni1 and Ni2 is less sure than the known error says. In our repeats of gradients over 0.3 × 10²¹ V/m² that passed our other checks, our DFT code's and VASP's sizes differed by over a quarter at 17 of 48 sites of Ni and 12 of 44 of Ir, against 4% of all others.", "At Ni1, Ni2, Ge1 and Ge2, a coarser mesh of k-points may change the gradient by up to a quarter, or by 0.04 × 10²¹ V/m² where it is small.", "Where the asymmetry is near 1, Vzz's sign and axis say little."]}, "run_times": {"this_property": ["Our DFT code, r²SCAN single point with electric field gradients, 2 runs (12 atoms): 21 s (648 k-points) and 34 s (1,296 k-points) on 16 vCPUs (Intel Xeon).", "Our DFT code, r²SCAN single point (12 atoms, 648 k-points): 23 s on 16 vCPUs (Intel Xeon).", "Together these used 21 vCPU-minutes."]}}